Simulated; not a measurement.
{"formula": "Be4WO7", "space_group": "F-43m", "property": "band gap", "method": {"name": "HSE06, without phonons or spin–orbit coupling, but for the values that name the coupling", "program": "dft"}, "notes": ["The change that spin–orbit coupling makes to the gap is from HSE06 made self-consistent with it."], "values": {"band_gap_eV": 4.06, "gap_type": "indirect", "valence_top_at": "Γ", "conduction_bottom_at": "X", "least_direct_gap_eV": 4.15, "least_direct_gap_at": "X", "band_gap_with_spin_orbit_eV": 4.01, "gap_type_with_spin_orbit": "direct, or nearly so", "least_direct_gap_with_spin_orbit_eV": 4.01}, "structure": {"cell": {"a": 7.59}, "sites": [["Be", "16e", 0.3744, 0.3744, 0.3744], ["W", "4a", 0, 0, 0], ["O", "4c", 0.25, 0.25, 0.25], ["O", "24f", 0.2527, 0, 0]], "relaxed_in": "r²SCAN", "starting_structure": "a calculated one, made by putting other elements into a structure from the Materials Project or the Crystallography Open Database and relaxing it with the learned potential PET-OMat"}, "ground_state": {"method": "r²SCAN", "program": "dft", "energy_above_hull_meV_per_atom": 36, "band_gap_eV": 3.01, "band_gap_with_spin_orbit_eV": 2.95, "magnetic_order": "none"}, "notes_on_the_results": {"on_the_method": {"known_error": "In our tests on 35 oxides of early transition metals to which it gave over 4 eV, HSE06's gap was always wider than the measured one, mostly an edge of absorption, by 1.0 eV on average."}}, "run_times": {"this_property": ["HSE06 single point (12 atoms, 4×4×4 k-mesh): 9 s on 16 vCPUs (Intel Xeon).", "HSE06 single point with band energies (12 atoms, 3×3×3 k-mesh, bands at 1 k-point): 5 s on 16 vCPUs (Intel Xeon).", "HSE06+SOC single point with band energies (12 atoms, 3×3×3 k-mesh, bands at 1 k-point): 25 s on 16 vCPUs (Intel Xeon).", "Together these used 10 vCPU-minutes."]}}